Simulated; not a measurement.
{"formula": "C17H16F2O2", "space_group": "P-1", "property": "refractive index and optical absorption", "method": {"name": "r²SCAN+rVV10 by independent particles, moved to HSE06's gap, without excitons, local fields, phonons or spin–orbit coupling", "program": "dft", "known_error": "In our tests on three crystals of molecules or rare-gas atoms the refractive index was 6 to 9% too high, partly because their relaxed cells are denser than the measured ones."}, "notes": ["Local fields, which are strong in a molecule or a molecular ion, would lower the index most along its bonds, and can halve the birefringence, though they hardly changed a carbonate's.", "The onsets rest on HSE06's gap, which is too narrow in such crystals, and leave out excitons, which lower a real edge and so take back much of that error, or reverse it. In our two tests, that gap lay 0.3 and 0.4 eV above the measured edge of absorption.", "Coordinates of k are in the reciprocal axes of the conventional cell.", "The remaining notes are on the crystal's structure and ground state.", "In a crystal of molecules, the gap in r²SCAN+rVV10 was typically 35 to 45% narrower than by G₀W₀ in our tests."], "caution": "The crystal's structure or ground state is in some doubt; see the notes after the results.", "values": {"refractive_index_at_long_wavelengths": 1.72, "electronic_permittivity": 2.94, "refractive_index_at_589_nm": 1.76, "refractive_index_at_589_nm_by_polarisation": {"at 41° from c": 1.56, "along a": 1.77, "at 50° from c": 1.93}, "birefringence_at_long_wavelengths": 0.324, "birefringence_at_589_nm": 0.375, "abbe_number": 22, "onset_of_direct_absorption_at_1_per_μm_eV": 4.56, "onset_above_band_gap_eV": 0.07, "onset_of_direct_absorption_at_10_per_μm_eV": 4.64, "direct_absorption_at_589_nm_per_μm": 0, "efficiency_of_an_ideal_solar_cell_0.5_μm_thick_by_direct_absorption_percent": 0.0}, "structure": {"cell": {"a": 5.926, "b": 10.258, "c": 11.963, "alpha": 80.61, "beta": 85.01, "gamma": 74.03}, "sites": [["C", "2i", 0.0226, 0.2179, 0.0841], ["C", "2i", 0.0181, 0.6183, 0.1529], ["C", "2i", 0.0622, 0.1164, 0.178], ["C", "2i", 0.0608, 0.5064, 0.2385], ["C", "2i", 0.0842, 0.9701, 0.8014], ["C", "2i", 0.1577, 0.7654, -0.0105], ["C", "2i", 0.2036, 0.6528, 0.0853], ["C", "2i", 0.2633, 0.9607, 0.8716], ["C", "2i", 0.2945, 0.8741, 0.4796], ["C", "2i", 0.2883, 0.4252, 0.2587], ["C", "2i", 0.2942, 0.8584, 0.9642], ["C", "2i", 0.3357, 0.3073, 0.3533], ["C", "2i", 0.4096, 0.3477, 0.4596], ["C", "2i", 0.4323, 0.5725, 0.1069], ["C", "2i", 0.4732, 0.46, 0.1913], ["C", "2i", 0.4689, 0.7277, 0.3373], ["C", "2i", 0.4826, 0.2265, 0.5532], ["H", "2i", 0.0844, 0.5196, 0.7094], ["H", "2i", 0.1135, 0.061, 0.4478], ["H", "2i", 0.1306, 0.2894, 0.0689], ["H", "2i", 0.16, 0.3194, 0.8613], ["H", "2i", 0.1997, 0.1058, 0.2353], ["H", "2i", 0.1783, 0.271, 0.3745], ["H", "2i", 0.2633, 0.4253, 0.4923], ["H", "2i", 0.327, 0.6771, 0.3517], ["H", "2i", 0.3456, 0.1722, 0.5717], ["H", "2i", 0.3732, 1.0307, 0.856], ["H", "2i", 0.3486, 0.6032, 0.7955], ["H", "2i", 0.3738, 0.3445, 0.6914], ["H", "2i", 0.4193, 0.8141, 0.2697], ["H", "2i", 0.4216, 0.4046, 0.9459], ["H", "2i", 0.4445, 0.6053, 0.5625], ["H", "2i", 0.4755, 0.2224, 0.326], ["O", "2i", 0.1358, 0.8383, 0.5394], ["O", "2i", 0.2782, 1.0012, 0.4335], ["F", "2i", 0.0538, 0.0677, 0.7095], ["F", "2i", 0.4653, 0.8511, 0.0344]], "relaxed_in": "r²SCAN+rVV10", "starting_structure": "a measured one from the Crystallography Open Database"}, "ground_state": {"method": "r²SCAN+rVV10", "program": "dft", "energy_above_hull_meV_per_atom": 174, "magnetic_order": "none"}, "notes_on_the_results": {"notes": ["Every transition is moved up by 0.73 eV, which makes the least direct gap 4.52 eV, as in HSE06. The band gap in HSE06 is 4.49 eV, and without phonons nothing is absorbed between the two.", "The transition across r²SCAN+rVV10's least direct gap, at the zone-boundary point k = (0.5, 0, 0.5), is forbidden or nearly so: its Kane energy 2|p|²/m is under 0.01 eV. The first transition at that point whose mean Kane energy is 1 eV or more lies 0.23 eV higher.", "Some polarisation reaches 1 per μm at 4.54 eV, and at 4.99 eV all of them do, a spread of 0.45 eV. The first polarisation lies at 54° from c and the last at 49° from c, 77° apart.", "Up to 12 eV, the mean ε₂, smoothed by 0.1 eV, has 5 peaks, of which the lowest in energy and the most prominent are 5.4 at 4.8 eV, 3.0 at 6.0 eV, 1.3 at 7.0 eV and 1.4 at 7.9 eV.", "The remaining notes are on the crystal's structure and ground state.", "The crystal's relaxation moved far from the starting structure.", "Its volume ends 8% smaller than in the measured structure from which it began. The calculation leaves out thermal and zero-point expansion."]}, "run_times": {"this_property": ["HSE06 single point with band energies (74 atoms, 12 k-points, bands at 5 k-points): 66 s on 32 vCPUs (Intel Xeon).", "r²SCAN+rVV10 single point with independent-particle optics (74 atoms, 30 k-points, 282 bands, k·p interpolation between the k-points): 95 s on 16 vCPUs (Intel Xeon).", "r²SCAN+rVV10 single point with independent-particle optics (74 atoms, 30 k-points, 1 k-point for the optics, 109 empty bands): 44 s on 16 vCPUs (Intel Xeon).", "Together these used 72 vCPU-minutes."]}}